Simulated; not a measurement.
{"formula": "Li2AcRhH8", "space_group": "P-3m1", "property": "band gap", "method": {"name": "HSE06, without phonons or spin–orbit coupling, but for the values that name the coupling", "program": "dft", "known_error": "In our tests on 13 compounds of Ru, Rh or Os without moments, to which it gave under 2.3 eV, HSE06's gap was always wider than the measured one, by 0.35 eV on average."}, "notes": ["If this gap lies between the filled and the empty d levels of Rh, excitations within that shell can absorb light far below it.", "The change that spin–orbit coupling makes to the gap is from HSE06 made self-consistent with it."], "structure": {"cell": {"a": 4.588, "c": 6.521}, "sites": [["Li", "2d", "1/3", "2/3", 0.3968], ["Ac", "1a", 0, 0, 0], ["Rh", "1b", 0, 0, 0.5], ["H", "2d", "1/3", "2/3", 0.0694], ["H", "6i", 0.167, 0.833, 0.6484]], "relaxed_in": "r²SCAN", "starting_structure": "a calculated one from the Alexandria database"}, "values": {"band_gap_eV": 2.9, "gap_type": "indirect", "valence_top_at": "Γ", "conduction_bottom_at": "M", "least_direct_gap_eV": 3.33, "least_direct_gap_at": "M", "band_gap_with_spin_orbit_eV": 2.9, "least_direct_gap_with_spin_orbit_eV": 3.26}, "ground_state": {"method": "r²SCAN", "program": "dft", "energy_above_hull_meV_per_atom": 0, "band_gap_eV": 2.36, "band_gap_with_spin_orbit_eV": 2.36, "magnetic_order": "none"}, "run_times": {"this_property": ["HSE06 single point with band energies (12 atoms, 100 k-points, bands at 3 k-points): 13 s on 16 vCPUs (AMD EPYC).", "HSE06 single point (12 atoms, 36 k-points): 7 s on 16 vCPUs (AMD EPYC).", "HSE06+SOC single point (12 atoms, 36 k-points): 72 s on 16 vCPUs (AMD EPYC).", "Together these used 25 vCPU-minutes."]}}